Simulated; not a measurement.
{"formula": "Ba3Cr2O8", "space_group": "R-3m", "property": "relaxed structure and ground state", "method": {"name": "revPBE+D3", "program": "dft", "in_general": "The crystal is relaxed with density functional theory in a plane-wave PAW code, using revPBE+D3, with spin. That is revPBE, a GGA functional, with the D3(BJ) correction for dispersion forces. DFT starts from a learned potential's guess (PET-MAD or PET-OMat) where that lies near the starting structure, and from the starting structure too where the guess goes far. A few collinear magnetic orders are tried wherever a moment survives, and the relaxation keeps the starting symmetry unless such an order lowers it. All this is at 0 K, for perfectly ordered crystals, without zero-point energy, spin–orbit coupling or a Hubbard U.", "caveats": ["The ground state's runs didn't search the filling of the open d or f shell, so a state of lower energy, perhaps with a gap, may have been missed."]}, "structure": {"cell": {"a": 5.771, "c": 21.402}, "sites": [["Ba", "3a", 0, 0, 0], ["Ba", "6c", 0, 0, 0.2062], ["Cr", "6c", 0, 0, 0.407], ["O", "6c", 0, 0, 0.3278], ["O", "18h", 0.1612, 0.8388, 0.5655]], "relaxed_in": "revPBE+D3", "starting_structure": "a measured one from the Crystallography Open Database", "before_relaxation": {"space_group": "R-3m", "cell": {"a": 5.745, "c": 21.388}, "sites": [["Ba", "3a", 0, 0, 0], ["Ba", "6c", 0, 0, 0.2059], ["Cr", "6c", 0, 0, 0.407], ["O", "6c", 0, 0, 0.3287], ["O", "18h", 0.1617, 0.8383, 0.5654]]}}, "values": {"volume_Å3_per_atom": 15.83, "density_g_per_cm3": 5.2, "formation_energy_eV_per_atom": -2.494, "band_gap_eV": 0.0, "magnetic_order": "ferromagnetic", "net_spin_moment_μB_per_formula_unit": 2.0, "largest_atomic_spin_moment_μB": 0.73}, "measured": ["Measured at an unlisted temperature: a = 5.745 Å and c = 21.388 Å (Aczel et al., Acta Crystallographica E, 2007; COD 2216715). The relaxed volume is 1.0% larger. In the measured cell, the relaxed fractional coordinates put every atom within 0.02 Å of its measured place."], "notes_on_the_results": {"notes": ["Relaxed Ba₃Cr₂O₈: space group R-3m, 13 atoms in the primitive cell, 15.83 Å³ per atom, 5.20 g/cm³", "Neighbours: Ba1 has 12 O (6 at 2.77 and 6 at 3.33 Å). Ba2 has 10 O (1 at 2.60, 3 at 2.83 and 6 at 2.94 Å). Cr has 4 O (1 at 1.69 and 3 at 1.72 Å) [CrO₄ tetrahedron]. O1 has 1 Cr at 1.69 Å and 4 Ba (1 at 2.60 and 3 at 3.33 Å). O2 has 1 Cr at 1.72 Å and 4 Ba (1 at 2.77, 1 at 2.83 and 2 at 2.94 Å). The shortest Ba–Cr distance is 3.52 Å, Ba–Ba 3.74 Å and Cr–Cr 3.98 Å.", "Formation energy: −2.494 eV per atom, from bcc Ba (space group Im-3m), antiferromagnetic bcc Cr (space group Im-3m) and O₂ molecules.", "Magnetism: ferromagnetic, with a net moment of 2.00 μB per formula unit (μ₀M = 0.113 T). The moments within atomic spheres, whose radii are about 0.4 of each atom's shortest bond and so grow with it, are Cr 0.73 μB.", "This is the lowest state found from 19 collinear starts. On the structure relaxed from parallel spins, rougher runs with fewer k-points give the states these energies in meV per Cr, by the share of Cr–Cr pairs that are opposed: parallel, 0; none at 3.98 Å and all at 4.59 Å, +7.9; all at 3.98 Å and none at 4.59 Å, +8.3; all at 3.98 Å and all at 4.59 Å, +12.0. With the full k-points, and relaxed only where that promised a gain, the best other state lies 7.7 meV per Cr higher. The list leaves out further states, from +13.4 up.", "The Cr ions lie on a symmetry axis with their d level partly filled. Uniform strains that split it led to no clearly lower state, but no run started from a Jahn–Teller distortion that alternates from ion to ion. So revPBE+D3 could have missed a gap that needs such a distortion, or an order of the orbitals or charges.", "Band gap (revPBE+D3): none, so it is a metal. The density of states at the Fermi level, averaged over about 0.1 eV, is 0.91 per eV per atom. Its spin polarisation is 100%, in favour of the majority spin. It is a half-metal: the minority spin has a gap of 3.57 eV, with the Fermi level 2.79 eV above the gap's lower edge."]}, "run_times": {"this_calculation": ["revPBE+D3 single point, 19 runs: from 2 s (13 atoms, 108 k-points, light settings) to 34 s (13 atoms, 256 k-points, spin-polarised, light settings) on 4 vCPUs, summing to 4.2 min.", "revPBE+D3 single point, 9 runs (spin-polarised): from 5 s (26 atoms, 64 k-points, light settings) to 60 s (52 atoms, 64 k-points, light settings) on 16 vCPUs, summing to 2.9 min.", "revPBE+D3 relaxation, 3 runs (13 atoms, spin-polarised): from 25 s (486 k-points, 2 steps) to 2.5 min (200 k-points, 9 steps) on 16 vCPUs, summing to 3.4 min.", "revPBE+D3 single point with band energies, 3 runs (13 atoms, 784 k-points, spin-polarised): from 10 s (bands at 37 k-points) to 26 s (bands at 151 k-points) on 16 vCPUs (AMD EPYC), summing to 47 s.", "s-dftd3, D3 dispersion energies at several volumes (13 atoms): 1 s on 4 vCPUs (AMD EPYC).", "Together these used 2.2 vCPU-hours."]}}